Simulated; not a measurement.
{"formula": "SrTa2N4", "space_group": "Cmcm", "property": "Seebeck coefficient against doping and temperature", "of": {"carriers": "holes"}, "method": {"name": "Boltzmann equation at a constant relaxation time, on r²SCAN's bands with spin–orbit coupling", "program": "The DFT code and BoltzTraP2 26.3.1", "known_error": "In our tests on 18 doped crystals with gaps under 1 eV in r²SCAN, it missed 76 measured coefficients by 24 μV/K in the median, and nine in ten by under 100. Our checks add no k-points between the lines that a note describes, so a value can occasionally be off by several times what they show, above all where many bands cross near an edge, as in a supercell."}, "notes": ["The undoped values hang on the gap, and the coefficient above all on the assumption that electrons and holes have the same relaxation time. At 300 K they hold only for a perfect crystal, since a real one's defects can outnumber so few carriers.", "Each mass is that of one parabolic band with as many holes and the same conductivity or Seebeck coefficient. Those are of the holes alone, and count the undoped crystal's own among them.", "The values without an axis are for grains of all orientations side by side.", "While one sign of carrier conducts, the coefficient depends on how the relaxation time changes with energy, and not on its length. The second set of values has scattering in proportion to the density of states, which in doped crystals missed measurements by more, nearly always falling short, and sometimes had the wrong sign.", "Doping only moves the Fermi level in the static crystal's bands, which is crude at 10²¹ per cm³. Phonon drag and polarons are left out, and whether the crystal can be so doped or so heated isn't calculated."], "caution": "Some of these results are doubtful; see the notes after them.", "structure": {"cell": {"a": 3.131, "b": 10.521, "c": 10.651}, "sites": [["Sr", "4c", 0, 0.1102, 0.25], ["Ta", "8f", 0, 0.3648, 0.074], ["N", "4a", 0, 0, 0], ["N", "4c", 0, 0.4245, 0.25], ["N", "8f", 0, 0.2547, 0.6038]], "relaxed_in": "r²SCAN", "starting_structure": "a calculated one from the Alexandria database"}, "values": {"net_doping_per_cm3": [1e+18, 1e+19, 1e+20, 1e+21], "seebeck_coefficient_microvolt_per_K": {"300 K": [609, 414, 240, 100], "600 K": [547, 534, 342, 162], "900 K": [-149, 270, 382, 196]}, "seebeck_coefficient_with_scattering_by_density_of_states_microvolt_per_K": {"300 K": [443, 250, 93, 33], "600 K": [-141, 390, 221, 89], "900 K": [-378, -316, 246, 139]}, "seebeck_coefficient_by_axis_microvolt_per_K": {"a": {"300 K": [594, 400, 229, 111], "600 K": [453, 544, 354, 182], "900 K": [-240, 171, 401, 220]}, "b": {"300 K": [613, 420, 248, 110], "600 K": [481, 547, 355, 175], "900 K": [-211, 203, 396, 211]}, "c": {"300 K": [618, 423, 245, 91], "600 K": [648, 524, 329, 142], "900 K": [96, 417, 362, 167]}}, "conductivity_over_relaxation_time_1e18_per_ohm_m_s": {"300 K": [0.028, 0.28, 2.6, 20], "600 K": [0.024, 0.2, 1.9, 17], "900 K": [0.24, 0.25, 1.6, 14]}, "conductivity_over_relaxation_time_by_axis_1e18_per_ohm_m_s": {"a": {"300 K": [0.03, 0.3, 2.6, 20], "600 K": [0.027, 0.21, 2.0, 18], "900 K": [0.39, 0.32, 1.8, 17]}, "b": {"300 K": [0.012, 0.12, 1.1, 9.5], "600 K": [0.012, 0.094, 0.92, 8.3], "900 K": [0.16, 0.14, 0.8, 7.4]}, "c": {"300 K": [0.042, 0.42, 4.0, 32], "600 K": [0.033, 0.3, 2.9, 24], "900 K": [0.18, 0.28, 2.2, 19]}}, "undoped_seebeck_coefficient_microvolt_per_K": {"300 K": -333, "600 K": -239, "900 K": -194}, "undoped_seebeck_coefficient_with_scattering_by_density_of_states_microvolt_per_K": {"300 K": -872, "600 K": -535, "900 K": -374}, "undoped_seebeck_coefficient_by_axis_microvolt_per_K": {"a": {"300 K": -589, "600 K": -371, "900 K": -274}, "b": {"300 K": -582, "600 K": -344, "900 K": -247}, "c": {"300 K": null, "600 K": null, "900 K": 35}}, "undoped_conductivity_over_relaxation_time_1e18_per_ohm_m_s": {"300 K": 1.2e-05, "600 K": 0.018, "900 K": 0.26}, "undoped_conductivity_over_relaxation_time_by_axis_1e18_per_ohm_m_s": {"a": {"300 K": 1.9e-05, "600 K": 0.028, "900 K": 0.42}, "b": {"300 K": 7.6e-06, "600 K": 0.011, "900 K": 0.17}, "c": {"300 K": 1.1e-05, "600 K": 0.014, "900 K": 0.18}}, "undoped_carriers_of_each_sign_per_cm3": {"300 K": 140000000000000.0, "600 K": 2.4e+17, "900 K": 3.7e+18}, "fermi_level_below_the_valence_band_top_eV": {"300 K": [-0.1, -0.04, 0.03, 0.13], "600 K": [-0.29, -0.17, -0.05, 0.09], "900 K": [-0.39, -0.32, -0.15, 0.05]}, "conductivity_mass_in_electron_masses": {"300 K": [1.0, 1.0, 1.1, 1.4], "600 K": [1.4, 1.4, 1.4, 1.7], "900 K": [1.8, 1.8, 1.8, 2.0]}, "seebeck_mass_in_electron_masses": {"300 K": [2.4, 2.5, 2.9, 3.6], "600 K": [3.2, 3.2, 3.3, 3.4], "900 K": [3.2, 3.2, 3.2, 3.1]}, "highest_power_factor_over_relaxation_time_1e10_W_per_m_K2_s": {"300 K": 21, "600 K": 44, "900 K": 55}, "doping_at_that_power_factor_per_cm3": {"300 K": 6e+20, "600 K": 9e+20, "900 K": 1e+21}, "seebeck_coefficient_at_that_power_factor_microvolt_per_K": {"300 K": 128, "600 K": 167, "900 K": 196}, "gap_of_these_bands_eV": 0.61}, "ground_state": {"method": "r²SCAN", "program": "dft", "energy_above_hull_meV_per_atom": 3, "magnetic_order": "none"}, "notes_on_the_results": {"notes": ["The undoped crystal's own electrons and holes change the coefficient by 10 μV/K or more up to 10¹⁸ per cm³ at 600 K and up to 10¹⁹ at 900 K, and the second set's often at heavier doping and lower temperature too. Those values, of which some even have their sign reversed, hang on the gap, and on giving electrons and holes the same relaxation time. r²SCAN usually makes a gap too narrow. HSE06 gives these bands a gap of 1.15 eV.", "The bands have a gap of 0.61 eV, against a gap of 0.62 eV without spin–orbit coupling.", "Within 0.3 eV of their top, the valence bands have maxima at Γ (one valley), at a point near k = (0.07, 1, 0.5) (2 valleys, 0.04 eV lower), at a point near k = (0.06, 0.99, 0.5) (2 valleys, 0.06 eV lower) and at a point near k = (0.22, 0, 0.5) (2 valleys, shared by 2 bands, 0.12 eV lower). Here k is in the reciprocal axes of the conventional cell. Valleys with a barrier of under 15 meV between them count as one. Where two bands cross, the interpolation can make the crossing look like a valley.", "The sums count the calculated bands' states within 1.2 eV of the band edges, with BoltzTraP2's limit on the Fermi function's argument (fd._FD_XMAX) set to 60. For the second set, our script finds the mean squared velocity at each energy in bins of 0.005 meV, on up to eight randomly shifted k-meshes.", "BoltzTraP2 interpolated the bands from 567 k-points that symmetry leaves distinct, and misses further points near the edges by about 1 meV. The crystal's lattice planes lie up to 10.7 Å apart, so each k-point near a band edge was put on a line of 12 across the zone, at right angles to those planes. As a check, the sums were repeated with lines of half as many, and with a Fourier series that is smoother from one line to the next, each time with other random shifts. That changes the given tables of Seebeck coefficients and conductivities by 5% or less, with a coefficient's size taken as at least 86 μV/K and at most 500. Any that it changes by over 5%, or doesn't give, is null, as is an axis's coefficient wherever its conductivity is. So is any mass or power factor that rests on one, or itself changes by over 10%, or whose best doping isn't settled.", "The highest power factor is sought among the dopings of 10¹⁷ to 10²¹ per cm³ that give the coefficient the carriers' own sign, and leave the Fermi level within 0.5 eV of the gap. At 900 K it is still rising at one of those limits.", "The remaining notes are on the crystal's structure and ground state.", "At its size, the gap in r²SCAN is typically 20 to 40% too narrow, by our tests, and can be under half the real one."]}, "run_times": {"this_property": ["r²SCAN+SOC single point with band energies, 3 runs (14 atoms, 96 k-points): from 21 s (bands at 100 k-points) to 30 s (bands at 148 k-points) on 16 vCPUs (Intel Xeon), summing to 75 s.", "r²SCAN+SOC single point with band energies, 2 runs (14 atoms, 96 k-points): 70 s (bands at 153 k-points) and 84 s (bands at 154 k-points) on 16 vCPUs (Intel Xeon).", "BoltzTraP2, band interpolation and Boltzmann transport, 3 runs (14 atoms, 8 bands): from 22 s to 30 s (both of those: 567 irreducible k-points) on 4 vCPUs (AMD EPYC), summing to 75 s.", "BoltzTraP2, band interpolation and search for valleys (14 atoms, 8 bands, 266 irreducible k-points): 3 s on 4 vCPUs (AMD EPYC).", "Together these used 66 vCPU-minutes."]}}